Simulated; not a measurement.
{"formula": "SrNb2O6", "space_group": "P-31m", "property": "electric field gradients and quadrupole couplings", "method": {"name": "r²SCAN", "program": "dft", "known_error": "In our tests on 74 crystals, 83 quadrupole couplings of various elements lay typically 10% from the measured ones, and within 25% four times in five, though small ones can be far off."}, "notes": ["The gradients are for atoms at rest. Vzz is the tensor's principal value of largest size. A coupling is the size of eQVzz/h, for the isotope's tabulated quadrupole moment Q (Stone, IAEA, INDC(NDS)-0833, 2021).", "The remaining notes are on the crystal's structure and ground state.", "In a wide-gap oxide of Ti, V, Nb, Ta, Mo or W, the gap in r²SCAN is typically 0 to 15% below the measured edge of absorption, by our tests."], "values": {"sites": {"Sr": {"Vzz_1e21_V_per_m2": -1.44, "asymmetry": 0.0, "isotope": "87Sr", "quadrupole_coupling_size_MHz": 10.6, "highest_NQR_line_MHz": 1.77}, "Nb": {"Vzz_1e21_V_per_m2": 0.3, "asymmetry": 0.0, "Vzz_axis": "along c", "isotope": "93Nb", "quadrupole_coupling_size_MHz": 2.36, "highest_NQR_line_MHz": 0.393}, "O": {"Vzz_1e21_V_per_m2": 1.0, "asymmetry": 0.71, "isotope": "17O", "quadrupole_coupling_size_MHz": 0.62, "highest_NQR_line_MHz": 0.172}}}, "structure": {"cell": {"a": 5.314, "c": 5.299}, "sites": [["Sr", "1a", 0, 0, 0], ["Nb", "2d", "1/3", "2/3", 0.5], ["O", "6k", 0.3817, 0, 0.293]], "relaxed_in": "r²SCAN", "starting_structure": "a calculated one from the Alexandria database"}, "ground_state": {"method": "r²SCAN", "program": "dft", "energy_above_hull_meV_per_atom": 34, "magnetic_order": "none"}, "notes_on_the_results": {"notes": ["By Löwdin's projections, Nb's d orbitals hold 3.01 electrons, and dxy + dx²−y² − (dxz + dyz)/2 − dz² is +0.04, with z along the axis of Vzz. These counts move charge from anions to cations, so they compare only between sites with like neighbours, and to about 0.03 electron. A positive imbalance makes Vzz more positive, but uneven p orbitals, which aren't counted, often outweigh it.", "The remaining notes are on the crystal's structure and ground state.", "The crystal lies 34 meV per atom above another structure of this formula, a measured one (COD 1530911) in space group P2_1/c."]}, "run_times": {"this_property": ["r²SCAN single point with electric field gradients (9 atoms, 7×7×7 k-mesh): 7 s on 4 vCPUs (AMD EPYC).", "r²SCAN single point (9 atoms, 7×7×7 k-mesh): 9 s on 4 vCPUs (AMD EPYC).", "Together these used 64 vCPU-seconds."]}}